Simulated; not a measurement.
{"series": "Guests making the same hops into vacancies of amorphous Ru₅₀Ta₅₀, in which only the guest changes", "guest": "Ru", "host": "amorphous Ru₅₀Ta₅₀", "what": "One Ru atom on a site of Ru or Ta, hopping into a vacancy of that site's element beside it. A real glass needn't diffuse by vacancies, which can close up, above all when it's warm.", "method": "Plane-wave PAW DFT in our DFT code, in neutral cells at the host's own lattice, with a Gaussian smearing of 0.1 eV and no vibrational terms. r²SCAN relaxed the atoms to about 0.025 eV/Å, and ran climbing-image elastic bands to 0.06, at the one k-point (¼, ¼, ¼) and without the program's default test that a top has only one unstable direction. Its energies are single points with a search for lower electronic states, on a shifted 2×2×2 mesh, with a smooth cutoff centred on 510 eV, and are extrapolated to no smearing. PBEsol and RPBE have the same structures, scaled to the host's volume in that functional, with no relaxation or search of their own, so a very low barrier can come out negative. They start from r²SCAN's state, or for a foreign guest from V to Ni afresh, with a moment on it.", "search": "The learned potential PET-MAD-S 1.6 tried 24 random vacancies, each with up to three of its nearest like atoms. 15 stayed open at both ends of a hop with a barrier, and each took its easiest such hop. r²SCAN ran 12 of them for the host's own atom, and these are among those that it confirmed. So they aren't a fair sample of all its sites, and probably favour that atom over a guest. A guest starts from that atom's band. The potential also relaxed three bowed paths for it, and r²SCAN ran the lowest that went another way, if that was about as low. Other neighbours' hops, and the vacancy's way back round the guest, weren't tried.", "definitions": "The substitution energy is that of exchanging a host atom for the guest, with both elements as reservoirs. It and the binding count from any lower state to which the host relaxed once its atom was put back (host_settled_by_eV). A vacancy's formation energy is against its own element too. The binding is positive where the guest makes the vacancy cheaper to form. The barrier is the path's top over its start. The activation over the host's own atom is the guest's barrier, less that atom's on the same hop and less the binding. An element's reference is its crystal, relaxed in each functional: hexagonal close-packed Ru; body-centred cubic Ta. A rate is (kT/h) exp(−barrier/kT), with that prefactor assumed, for a guest that is already at the start. It ignores the hop back, and so is no rate of diffusion. Neighbours lie within 0.45 Å of the sum of the two covalent radii. Charges and volumes are Bader's, and are null where the program warned of unstable basins at or beside the guest, and for Be, whose charges proved erratic. Moments are Hirshfeld's, and in a host that is otherwise no magnet a small one on the cell alone may be an artefact. atoms_near lists those within 3.6 Å of the guest, by their x, y and z from it in Å. band is at the one k-point, and gives each image's distance of the guest from its start in Å, and its energy in eV. Of the other bands, an unfinished one was usually stopped as too high, so its top is no saddle, and one to no well ends under 0.05 eV below its top. band's_warnings are the program's own codes. estimated_change_at_a_relaxed_volume_eV comes from the pressures and the bulk modulus, and isn't included in any value.", "lab_check": "This missed its check. In 14 cases in glasses of metals alone, changes between guests in the main method's mean activation over the host's own atom were set against those in measured activation energies of diffusion (Hahn et al., 1987; Dörner and Mehrer, 1991; Sharma et al., 1994; Faupel et al., 2003). They were off by a mean of 0.28 eV, or 99% of their measured size, and 3 of the 6 over 0.3 eV had the right sign. No barrier, binding, substitution energy or vacancy's energy was checked by itself.", "known_errors": "Sites differ, and one guest's barriers in one host scatter by a median 60% of their mean. A missed path leaves a barrier too high. Twice as many bowed paths from another seed moved 48 barriers by a mean of 0.000 eV (0.0% of their mean size). Going from the one k-point to the mesh moved 1309 barriers of voids and vacancies by a mean of 0.05 eV (5% of their mean size), and a 3×3×3 mesh then moved 16 voids' barriers by a mean of 0.02 eV (1% of their mean size). VASP's r²SCAN, on the same structures, differed from 23 barriers by a mean of 0.005 eV (0.5% of their mean size). The test of a top's order left 13 voids' barriers unchanged, 12 of them in metallic glasses. Three more, in trial cells of nitrides, gave no comparison, as the repeat found a lower start. No larger cell was tried.", "the_host": {"cells": "3 periodic cells with no surface, chosen from four or five for a low energy and no strong Bragg peak, though so small a cell can be partly ordered or demixed. Learned potentials quenched them from the melt (NEP89, under 1 GPa, at about 9 K/ps; PET-MAD-S 1.6 at about 60 and 70 K/ps). The learned PET-MAD-S 1.6 annealed each briefly and kept whichever of 550 or more local disturbances, swaps of unlike atoms among them, lowered it, and r²SCAN relaxed it to about zero stress. Such a glass can still settle further, and a deposited film can be more porous, less pure or crystalline.", "atoms_in_a_cell": {"Ru": 50, "Ta": 50}, "in_r²SCAN_without_spin": {"density_g_cm3": 14.5, "one_cell's_rough_bulk_modulus_GPa": 250, "states_at_the_Fermi_level_per_eV_and_atom": 0.72, "mean_Bader_charges_e": {"Ru": -1.0, "Ta": 1.0}}}, "over_the_hops": {"on_Ru_sites": {"barrier_eV": {"count": 2, "mean": {"r²SCAN": 0.7, "PBEsol": 0.66, "RPBE": 0.62}, "r²SCAN's_range": [0.21, 1.19], "r²SCAN's_standard_error": 0.49, "methods'_agreement_beyond_0.05_eV": {"on_each_member's_sign": {"agree": 2, "disagree": 0}, "on_each_pair's_order": {"agree": 1, "disagree": 0}}}}, "on_Ta_sites": {"substitution_energy_eV": {"count": 2, "mean": {"r²SCAN": 0.26, "PBEsol": 0.34, "RPBE": 0.26}, "r²SCAN's_range": [-0.29, 0.8], "r²SCAN's_standard_error": 0.54, "methods'_agreement_beyond_0.05_eV": {"on_each_member's_sign": {"agree": 2, "disagree": 0}, "on_each_pair's_order": {"agree": 1, "disagree": 0}}}, "binding_to_the_vacancy_eV": {"count": 1, "mean": {"r²SCAN": -0.03, "PBEsol": -0.06, "RPBE": -0.03}, "methods'_agreement_beyond_0.05_eV": {"on_each_member's_sign": {"agree": 0, "disagree": 0, "too_close_to_tell": 1}}}, "barrier_eV": {"count": 1, "mean": {"r²SCAN": 1.44, "PBEsol": 1.32, "RPBE": 1.32}, "methods'_agreement_beyond_0.05_eV": {"on_each_member's_sign": {"agree": 1, "disagree": 0}}}, "activation_over_the_host's_own_atom_eV": {"count": 1, "mean": {"r²SCAN": 0.28, "PBEsol": 0.37, "RPBE": 0.28}, "methods'_agreement_beyond_0.05_eV": {"on_each_member's_sign": {"agree": 1, "disagree": 0}}}}}, "hops": [{"hop": 1, "cell": 1, "between_sites_of": "Ru", "barrier_eV": {"r²SCAN": 0.21, "PBEsol": 0.24, "RPBE": 0.19}, "end_over_start_eV": {"r²SCAN": -0.67, "PBEsol": -0.8, "RPBE": -0.7}, "vacancy's_formation_energy_with_no_guest_eV": {"r²SCAN": 2.15, "PBEsol": 2.3, "RPBE": 2.03}, "barrier_in_VASP_on_the_same_structures_eV": {"r²SCAN": 0.21}, "log10_of_the_hop's_rate_per_s": {"100 °C": {"r²SCAN": 10.1, "PBEsol": 9.6, "RPBE": 10.3, "spread": 0.7}, "400 °C": {"r²SCAN": 11.6, "PBEsol": 11.3, "RPBE": 11.7, "spread": 0.4}}, "in_r²SCAN": {"at_the_start": {"neighbours": {"Ru": {"count": 5, "shortest_Å": 2.6, "mean_Å": 2.9}, "Ta": {"count": 6, "shortest_Å": 2.42, "mean_Å": 2.77}}, "charge_e": -0.88, "volume_Å³": 18.4, "moment_μB": 0.0, "atoms_near": "Ta 0.25 2.17 1.04; Ru -1.86 -1.52 -0.99; Ta 1.57 -0.84 1.96; Ta 1.76 1.34 -1.59; Ru 2.30 -1.34 -0.88; Ta -2.54 0.45 1.15; Ru -1.11 -2.07 1.63; Ta 0.08 -1.10 -2.68; Ru 2.78 1.15 0.73; Ta 0.24 -3.08 -0.25; Ru -0.55 0.25 3.08"}, "at_the_top": {"neighbours": {"Ru": {"count": 3, "shortest_Å": 2.59, "mean_Å": 2.9}, "Ta": {"count": 8, "shortest_Å": 2.42, "mean_Å": 2.97}}, "charge_e": -0.94, "volume_Å³": 19.5, "moment_μB": 0.0, "atoms_near": "Ta 0.61 1.61 1.70; Ta 2.18 1.00 -0.96; Ru -1.52 -2.08 -0.32; Ta 0.49 -1.55 -2.11; Ta -2.27 0.07 1.84; Ta -0.28 1.42 -2.56; Ru 2.53 -1.68 -0.21; Ru 0.53 2.93 -0.74; Ta 1.84 -1.18 2.47; Ta -2.49 -0.28 -2.23; Ru -0.79 -2.40 2.26; Ru -1.53 2.96 1.02; Ta 0.55 -3.47 0.37; Ru 3.22 0.77 1.34"}, "moving_most_across_the_top": "the guest", "at_the_end": {"neighbours": {"Ru": {"count": 5, "shortest_Å": 2.66, "mean_Å": 2.85}, "Ta": {"count": 6, "shortest_Å": 2.56, "mean_Å": 2.84}}, "charge_e": -0.89, "volume_Å³": 18.6, "moment_μB": 0.0}, "jump_Å": 2.2, "neighbours_left_behind": 6, "other_atoms_that_moved_over_1_Å": [], "band": [[0.0, 0.0], [0.3, 0.08], [0.8, 0.25], [1.2, 0.08], [1.6, -0.23], [2.0, -0.54], [2.2, -0.62], [2.2, -0.63]], "moved_with_spin": false, "rise_in_the_cell's_pressure_from_start_to_top_GPa": -0.05, "estimated_change_at_a_relaxed_volume_eV": {"barrier": 0.0}}}, {"hop": 2, "cell": 1, "between_sites_of": "Ta", "no_barrier": "Beside this guest, a host atom (Ru) moved into the vacancy, so the guest doesn't make this hop.", "no_binding": "The vacancy didn't stay open beside this guest.", "substitution_energy_eV": {"r²SCAN": -0.29, "PBEsol": -0.14, "RPBE": -0.24}, "barrier_of_the_host's_own_atom_eV": {"r²SCAN": 0.49, "PBEsol": 0.47, "RPBE": 0.48}, "vacancy's_formation_energy_with_no_guest_eV": {"r²SCAN": 2.5, "PBEsol": 2.61, "RPBE": 2.3}, "in_r²SCAN": {"with_no_vacancy": {"distance_from_the_site_Å": 0.1, "neighbours": {"Ru": {"count": 7, "shortest_Å": 2.75, "mean_Å": 2.97}, "Ta": {"count": 7, "shortest_Å": 2.53, "mean_Å": 2.92}}, "charge_e": -0.75, "volume_Å³": 17.5, "moment_μB": 0.0}, "at_the_start": {"neighbours": {"Ru": {"count": 7, "shortest_Å": 2.74, "mean_Å": 2.87}, "Ta": {"count": 6, "shortest_Å": 2.51, "mean_Å": 2.85}}, "charge_e": -0.74, "volume_Å³": 16.8, "moment_μB": 0.0, "atoms_near": "Ta 1.43 -0.61 -1.97; Ta -1.15 0.83 2.16; Ru -1.91 1.96 -0.09; Ru -2.64 -0.64 0.38; Ta -0.73 -2.23 1.50; Ru 2.13 1.76 0.54; Ru 1.35 -2.48 -0.02; Ru 1.37 -0.80 2.35; Ta 0.25 2.19 -1.83; Ru -1.10 -2.19 -1.55; Ta -1.70 0.07 -2.44; Ru 3.22 -0.41 0.01; Ta 0.25 3.29 0.70"}}}, {"hop": 3, "cell": 2, "between_sites_of": "Ru", "barrier_eV": {"r²SCAN": 1.19, "PBEsol": 1.08, "RPBE": 1.04}, "end_over_start_eV": {"r²SCAN": 0.05, "PBEsol": 0.13, "RPBE": 0.1}, "vacancy's_formation_energy_with_no_guest_eV": {"r²SCAN": 2.29, "PBEsol": 2.21, "RPBE": 2.06}, "log10_of_the_hop's_rate_per_s": {"100 °C": {"r²SCAN": -3.2, "PBEsol": -1.7, "RPBE": -1.1, "spread": 2.1}, "400 °C": {"r²SCAN": 4.2, "PBEsol": 5.1, "RPBE": 5.4, "spread": 1.2}}, "in_r²SCAN": {"at_the_start": {"neighbours": {"Ru": {"count": 4, "shortest_Å": 2.65, "mean_Å": 2.78}, "Ta": {"count": 8, "shortest_Å": 2.6, "mean_Å": 2.91}}, "charge_e": -1.01, "volume_Å³": 18.5, "moment_μB": 0.0, "atoms_near": "Ta 2.40 0.90 0.44; Ru -0.03 0.06 2.64; Ta -1.93 1.54 1.10; Ta -2.48 -0.97 -0.54; Ta 0.70 -2.53 -0.93; Ru -1.83 1.41 -1.56; Ru -0.73 -0.99 -2.50; Ta 0.24 2.77 -0.45; Ru 1.84 -1.69 1.45; Ta 1.03 1.05 -2.68; Ta -0.84 -2.48 1.58; Ta 0.92 2.41 2.47"}, "at_the_top": {"neighbours": {"Ru": {"count": 4, "shortest_Å": 2.72, "mean_Å": 2.85}, "Ta": {"count": 5, "shortest_Å": 2.52, "mean_Å": 2.8}}, "charge_e": -0.71, "volume_Å³": 19.2, "moment_μB": 0.0, "atoms_near": "Ta 1.39 1.31 1.64; Ta -0.26 1.35 -2.18; Ta -0.62 -2.59 -0.22; Ru 0.75 -1.58 2.09; Ru -2.03 -0.75 -1.72; Ru -1.12 0.38 2.60; Ta -0.90 2.82 0.40; Ru 1.73 2.37 -0.80; Ta 2.24 -2.33 -0.37; Ru -2.97 1.64 -0.71"}, "moving_most_across_the_top": "the guest", "at_the_end": {"neighbours": {"Ru": {"count": 5, "shortest_Å": 2.87, "mean_Å": 3.01}, "Ta": {"count": 8, "shortest_Å": 2.58, "mean_Å": 2.9}}, "charge_e": -0.97, "volume_Å³": 19.0, "moment_μB": 0.0}, "jump_Å": 2.95, "neighbours_left_behind": 7, "other_atoms_that_moved_over_1_Å": [], "band": [[0.0, 0.0], [0.2, 0.09], [0.5, 0.31], [1.0, 0.8], [1.5, 1.16], [2.2, 0.8], [2.6, 0.44], [3.0, 0.21], [3.1, 0.24], [3.0, -0.04], [3.0, -0.18]], "moved_with_spin": false, "rise_in_the_cell's_pressure_from_start_to_top_GPa": -0.24, "estimated_change_at_a_relaxed_volume_eV": {"barrier": -0.01}}}, {"hop": 4, "cell": 3, "between_sites_of": "Ta", "barrier_eV": {"r²SCAN": 1.44, "PBEsol": 1.32, "RPBE": 1.32}, "end_over_start_eV": {"r²SCAN": -0.06, "PBEsol": -0.29, "RPBE": -0.06}, "substitution_energy_eV": {"r²SCAN": 0.8, "PBEsol": 0.81, "RPBE": 0.75}, "binding_to_the_vacancy_eV": {"r²SCAN": -0.03, "PBEsol": -0.06, "RPBE": -0.03}, "activation_over_the_host's_own_atom_eV": {"r²SCAN": 0.28, "PBEsol": 0.37, "RPBE": 0.28}, "barrier_of_the_host's_own_atom_eV": {"r²SCAN": 1.18, "PBEsol": 1.02, "RPBE": 1.07}, "vacancy's_formation_energy_with_no_guest_eV": {"r²SCAN": 3.33, "PBEsol": 3.53, "RPBE": 3.11}, "log10_of_the_hop's_rate_per_s": {"100 °C": {"r²SCAN": -6.5, "PBEsol": -5.0, "RPBE": -4.9, "spread": 1.6}, "400 °C": {"r²SCAN": 2.4, "PBEsol": 3.2, "RPBE": 3.3, "spread": 0.9}}, "in_r²SCAN": {"with_no_vacancy": {"distance_from_the_site_Å": 0.2, "neighbours": {"Ru": {"count": 9, "shortest_Å": 2.65, "mean_Å": 2.89}, "Ta": {"count": 6, "shortest_Å": 2.57, "mean_Å": 3.12}}, "charge_e": -0.36, "volume_Å³": 16.7, "moment_μB": 0.0}, "at_the_start": {"neighbours": {"Ru": {"count": 8, "shortest_Å": 2.64, "mean_Å": 2.83}, "Ta": {"count": 5, "shortest_Å": 2.58, "mean_Å": 3.02}}, "charge_e": -0.41, "volume_Å³": 17.1, "moment_μB": 0.0, "atoms_near": "Ta 1.36 -0.30 2.17; Ru 0.97 0.28 -2.44; Ru -1.51 2.27 0.04; Ru -2.62 -0.08 0.81; Ru -2.16 -0.98 -1.59; Ru 0.60 -2.20 -1.72; Ru 0.78 -2.61 0.97; Ta 2.66 -1.21 -0.48; Ru 2.68 1.28 -0.03; Ru -1.06 1.15 2.56; Ta 0.82 2.51 1.62; Ta -1.52 1.35 -2.48; Ta 0.98 2.77 -1.42; Ru -1.53 -1.72 2.61"}, "at_the_top": {"neighbours": {"Ru": {"count": 6, "shortest_Å": 2.46, "mean_Å": 2.69}, "Ta": {"count": 3, "shortest_Å": 2.56, "mean_Å": 3.14}}, "charge_e": -0.25, "volume_Å³": 18.1, "moment_μB": 0.0, "atoms_near": "Ru 2.11 -1.20 0.39; Ru -1.03 -0.22 2.26; Ru -1.95 1.53 0.43; Ta 1.88 1.34 1.11; Ru -1.18 0.77 -2.16; Ru 1.55 -0.71 -2.31; Ru 1.49 1.89 -2.17; Ta 0.69 -2.65 2.05; Ta 1.12 -3.06 -1.11; Ru -0.25 2.81 2.14; Ru -0.34 3.48 -0.53"}, "moving_most_across_the_top": "the guest", "at_the_end": {"neighbours": {"Ru": {"count": 9, "shortest_Å": 2.51, "mean_Å": 2.87}, "Ta": {"count": 5, "shortest_Å": 2.76, "mean_Å": 3.12}}, "charge_e": -0.25, "volume_Å³": 16.8, "moment_μB": 0.0}, "jump_Å": 3.5, "neighbours_left_behind": 10, "other_atoms_that_moved_over_1_Å": [], "band": [[0.0, 0.0], [0.2, 0.14], [0.7, 0.4], [1.2, 1.12], [1.9, 1.44], [2.8, 0.83], [3.4, 0.16], [3.5, -0.07]], "moved_with_spin": false, "rise_in_the_cell's_pressure_from_start_to_top_GPa": -0.23, "estimated_change_at_a_relaxed_volume_eV": {"barrier": -0.01}}}], "run_times": ["r²SCAN relaxations and elastic bands in our DFT code, for a hop into a vacancy, 6 runs (99 atoms): 35 to 66 s each on one H200.", "searches for lower electronic states, and single points in r²SCAN, PBEsol and RPBE, in our DFT code, 11 runs (99 to 100 atoms): 46 to 189 s each on one H200.", "a search for paths on the learned potential PET-MAD-S 1.6, 2 runs (99 atoms): 539 to 746 s each on 4 vCPUs (AMD EPYC).", "r²SCAN relaxations in our DFT code, of a guest on the host's site, 2 runs (100 atoms): 14 s each on one H200.", "r²SCAN relaxation of an element's crystal in our DFT code, 2 runs (1 to 2 atoms): 11 to 12 s each on 8 vCPUs (AMD EPYC).", "PBEsol relaxation of an element's crystal in our DFT code, 2 runs (1 to 2 atoms): 8 to 9 s each on 8 vCPUs (AMD EPYC).", "RPBE relaxation of an element's crystal in our DFT code, 2 runs (1 to 2 atoms): 8 to 9 s each on 8 vCPUs (AMD EPYC)."]}